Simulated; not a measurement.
{"formula": "SrGaMoO5", "space_group": "C2/c", "property": "band gap and magnetic moments under pressure", "method": {"name": "r²SCAN+U (U = 2.7 eV on Mo), from cells of slightly less and more volume with the shape and atoms relaxed, at 0 K", "program": "dft", "known_error": "In our tests of r²SCAN on nine mostly stiff crystals without moments, the gap's dE/d ln V was on average 1.0 eV from the measured one and its dE/dP 7 meV per GPa, though a soft crystal's error per GPa can be many times that, and those tests say nothing of a magnet's slopes."}, "notes": ["The remaining notes are on the crystal's structure and ground state.", "The gap in r²SCAN+U may be too narrow, but a U on Mo or W can also open a gap in a crystal that is really a metal.", "r²SCAN+U can choose the wrong magnetic order, or give one to a crystal that really has none.", "A U can give moments to a compound with one d electron that really has none, as it does the metal SrVO₃, and VO₂, whose ions really pair."], "caution": "Some of these results are doubtful; see the notes after them.", "values": {"gap_slope_with_pressure_meV_per_GPa": -23.7, "gap_slope_with_log_volume_eV": 2.66, "least_direct_gap_slope_with_log_volume_eV": -0.1, "log_moment_slope_with_log_volume": 0.06, "hydrostatic_bulk_modulus_GPa": 112}, "structure": {"cell": {"a": 6.893, "b": 9.213, "c": 7.486, "beta": 114.72}, "sites": [["Sr", "4e", 0, 0.326, 0.25], ["Ga", "4e", 0, 0.6903, 0.25], ["Mo", "4a", 0, 0, 0], ["O", "4e", 0, 0.0563, 0.25], ["O", "8f", 0.0946, 0.2046, 0.5946], ["O", "8f", 0.2049, 0.4405, 0.9069]], "relaxed_in": "r²SCAN+U (U = 2.7 eV on Mo)", "starting_structure": "a calculated one from the Alexandria database"}, "ground_state": {"method": "r²SCAN+U", "program": "dft", "energy_above_hull_meV_per_atom": 66, "band_gap_eV": 1.11, "magnetic_order": "antiferromagnetic"}, "notes_on_the_results": {"notes": ["With 2% less and more volume (steps of 0.02 in ln V), and the shape and atoms relaxed, in the same magnetic order, the pressure changes by +2.28 and −2.20 GPa, which is a bulk modulus of 112 GPa. Each 1% of volume changes a by 0.60%, b by 0.24% and c by 0.38%, and the angles too.", "The r²SCAN+U gap changes by −53 meV when squeezed and by +53 meV when stretched, so dE/d ln V is 2.66 eV and dE/dP is −23.7 meV per GPa.", "The least direct gap changes by +3 meV when squeezed and by −1 meV when stretched, so its dE/d ln V is −0.10 eV and its dE/dP is 0.9 meV per GPa. The two sides differ, so that slope is rough.", "The integral of the spin density's size, which is 0.14 μB per atom, changes by −0.03% when squeezed and by +0.20% when stretched, so d ln m/d ln V is 0.06.", "A small strain leads to a lower energy, so the structure may be unstable, and these results are for it with its symmetry kept.", "A slope of under 1 eV in the volume is within the method's error, so even its sign is unsure."]}, "run_times": {"this_property": ["r²SCAN+U relaxation in a fixed cell, 7 runs (32 atoms, 90 k-points, spin-polarised): from 37 s (3 steps) to 87 s (6 steps) on 16 vCPUs (AMD EPYC), summing to 7.5 min.", "r²SCAN+U single point with band energies, 3 runs (32 atoms, 90 k-points, bands at 37 k-points, spin-polarised): 30 to 37 s each on 16 vCPUs (AMD EPYC), summing to 97 s.", "Together these used 2.4 vCPU-hours."]}}